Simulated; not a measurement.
{"material": "amorphous SiO₂/largely crystalline HfO₂ with an oxide layer of 75% Li and 25% Pr", "family": "dipole layers between amorphous silica and largely crystalline hafnia", "design": {"dopant": "Pr", "codopant": "Li", "share": 75}, "added_cations_1e14_per_cm2": {"Li": 5.44, "Pr": 1.81}, "method": "Learned potentials made this structure. NEP89 quenched the two films, and PET-MAD relaxed them, and then, with every mass set to 25 u, melted the middle of the stack at 5000 K, held it at 3200 K for 4.5 ps, cooled it to 1400 K in 9 ps and then to 100 K, and relaxed it. r²SCAN in our DFT code at 500 eV (PAW, Γ point, dipole correction) then relaxed it for up to 12 steps, towards 0.12 eV/Å. Atoms tagged 0 stayed where the potentials put them, and those tagged 2 moved as one body. The undoped stacks' and crystalline oxides' values were calculated beforehand in our DFT code, with the same PAW files. A threshold shift is the vacuum step of a blank, which is the same stack with a layer of HfO₂, less this stack's. The learned potential is poor for open 4f shells, so it melted La in place of Pr, and only the DFT relaxation tells the two apart. There Pr is trivalent, with its 4f electrons held in the core, so their levels are left out of the gap.", "check_against_measurements": "This method missed its check: for six elements, differences between mean shifts were 0.32 V off, where 0.25 was allowed and predicting no change gives 0.44. That supports a large change's direction, and not its size. The other quantities are unchecked. No measured shift was compared for Li. No measured shift was compared for Pr.", "limits": "There is no silicon channel, gate metal or fixed charge, and the layer was put at the interface by hand. The potentials have no explicit long-range electrostatics. PET-MAD's energies favour large dipoles more than r²SCAN's do, so it probably exaggerates differences between layers. The slab's free faces can set its gap. The melt's height is fixed by an assumed volume for each oxide, which the added thickness mostly repeats.", "note": "This is one small glass. Its step scatters from glass to glass by 0.6 to 1.2 V, depending on the layer, so only the mean of many is a prediction. A state's shares are as our DFT code divides it among the atoms, and another division would give other shares.", "caution": "Some of these results are doubtful; see the notes after them.", "zero_of_the_shifts": "The blank only adds HfO₂ to HfO₂, which should shift nothing, yet its vacuum step lies 0.26 ± 0.05 V from that of the stack with no layer, for an unknown cause. So the zero of these shifts is unsure by about that much, and those from the blank were mostly more negative than the measured ones.", "threshold_shift_of_all_cells_V": {"mean": -0.906, "standard_error": 0.068, "cells": 128, "mean_from_the_stack_with_no_layer": -0.641}, "r2SCAN": {"vacuum_step_hafnia_less_silica_eV": -0.79, "slab_gap_eV": 3.574, "highest_filled_state_shares": {"Si": 0.04, "O": 0.93, "Hf": 0.01, "Li": 0.02, "Pr": 0.0}, "lowest_empty_state_shares": {"Si": 0.0, "O": 0.51, "Hf": 0.49, "Li": 0.0, "Pr": 0.0}, "threshold_shift_V": -0.37, "largest_force_left_eV_per_angstrom": 0.09, "dopants": {"Li": {"effective_coordination_number": 3.02, "oxygen_bond_angstrom": 1.92, "share_of_its_oxygens_on_Si": 0.76, "share_of_its_oxygens_on_Hf": 0.47}, "Pr": {"effective_coordination_number": 4.52, "oxygen_bond_angstrom": 2.357, "share_of_its_oxygens_on_Si": 0.7, "share_of_its_oxygens_on_Hf": 0.4}}, "Si_O_Si_bridges": 38, "oxygens_on_one_Si": 20, "O_O_bonds": 0}, "structure_from_the_learned_potentials": {"cell_angstrom": [10.5, 10.5, 28.0], "elements": "Si Si O O Si O Si O Si Si O O O O O O Si O O Si O O Si O O O O O Si O O O O Si O O Si Si O O Si O Si Si O O Si Si O O O O O O Si O O O O O O O Si O O Si O Si Si O O Si O O O O O O Hf O Hf O O O Hf O O O O O O O Hf O O Hf O O O Hf O Hf Hf Hf Hf O Hf O Hf Hf O Hf O O O O O Hf O O Hf Hf O O Hf Hf O O O O O O O O O Hf Hf O O O Hf O Hf Hf Li O O Li O Li Pr Pr O Li Li Li O O", "tags": "01010000111000011101111001001111111001100001110001010110001110011110111022211112211121111122122211112122122121122121211221212111121112221121111211111111111111", "positions_angstrom": [[4.026, 0.804, 5.992], [7.092, 2.673, 12.292], [7.85, 9.579, 5.146], [7.886, 6.928, 9.69], [6.425, 9.243, 5.904], [7.815, 1.216, 8.36], [9.622, 6.257, 5.821], [5.628, 2.714, 8.639], [3.672, 8.872, 14.111], [2.696, 2.753, 10.506], [1.316, 6.06, 11.932], [0.784, 2.546, 5.301], [5.471, 4.987, 5.352], [0.204, 5.222, 5.121], [9.85, 6.064, 7.44], [5.331, 7.683, 9.166], [6.57, 1.648, 9.434], [1.704, 9.871, 9.262], [6.724, 6.075, 7.413], [6.454, 6.588, 8.93], [10.205, 4.884, 9.758], [3.758, 3.872, 10.063], [1.1, 5.163, 10.619], [9.876, 7.841, 5.474], [8.093, 5.905, 5.312], [2.349, 8.204, 10.991], [2.8, 4.302, 5.24], [1.184, 4.244, 7.314], [6.168, 8.295, 15.157], [5.668, 0.435, 9.926], [1.765, 5.861, 9.245], [2.246, 1.944, 9.179], [9.463, 5.807, 16.381], [4.87, 4.08, 8.914], [5.843, 5.203, 9.591], [3.598, 0.368, 7.525], [8.024, 10.09, 8.269], [2.602, 7.076, 12.155], [4.985, 7.853, 14.105], [4.524, 2.376, 5.836], [1.084, 0.961, 5.604], [5.212, 10.276, 5.52], [9.383, 9.387, 5.716], [8.596, 8.182, 10.54], [6.586, 4.168, 12.624], [3.199, 1.797, 11.673], [1.238, 4.073, 5.702], [2.177, 0.593, 8.314], [4.113, 4.438, 7.493], [10.337, 7.493, 14.43], [6.049, 7.687, 5.505], [4.012, 6.441, 11.775], [2.629, 0.649, 5.124], [8.158, 9.525, 9.744], [10.27, 5.889, 14.859], [6.734, 9.429, 7.506], [9.28, 9.691, 7.321], [1.032, 0.646, 7.192], [7.16, 2.478, 10.678], [1.454, 3.646, 11.09], [2.625, 7.84, 16.866], [10.432, 10.447, 5.023], [4.257, 4.004, 5.936], [9.574, 4.9, 13.861], [6.098, 1.561, 12.997], [1.132, 9.256, 10.672], [10.253, 8.346, 10.526], [0.467, 5.274, 8.334], [10.496, 9.063, 14.797], [7.928, 8.078, 11.984], [1.078, 10.395, 11.815], [6.55, 6.152, 5.819], [5.496, 9.651, 22.165], [7.961, 8.232, 20.823], [2.946, 9.775, 22.278], [5.338, 0.976, 16.944], [6.552, 9.792, 14.739], [0.245, 1.196, 20.267], [2.03, 9.877, 16.786], [10.469, 9.802, 22.322], [9.797, 1.228, 21.969], [7.105, 2.029, 15.562], [3.468, 4.407, 16.527], [1.324, 5.459, 15.223], [9.564, 4.566, 21.836], [0.938, 6.206, 18.603], [1.868, 1.383, 16.783], [5.765, 8.028, 16.731], [8.703, 3.202, 18.001], [0.197, 4.405, 20.166], [3.057, 6.432, 22.206], [7.985, 4.38, 20.652], [4.362, 1.329, 18.633], [0.561, 2.891, 22.115], [8.43, 6.258, 22.296], [6.717, 9.836, 20.596], [8.628, 2.427, 12.743], [1.005, 9.88, 18.624], [5.38, 4.992, 20.153], [5.412, 1.006, 14.878], [5.525, 1.176, 20.36], [4.311, 8.091, 18.082], [4.2, 8.114, 21.717], [1.89, 2.887, 20.59], [9.772, 4.812, 18.319], [2.713, 8.141, 20.303], [1.602, 9.838, 20.672], [0.119, 9.115, 16.443], [4.252, 0.928, 21.969], [9.452, 9.726, 18.096], [3.249, 2.898, 18.734], [9.622, 7.907, 21.874], [0.37, 6.318, 22.178], [8.244, 6.129, 18.84], [2.791, 4.679, 20.362], [7.495, 0.042, 18.783], [5.778, 1.618, 22.977], [4.783, 4.459, 18.191], [5.394, 8.223, 19.912], [8.648, 2.838, 22.678], [6.926, 6.206, 20.779], [2.145, 3.035, 15.739], [8.036, 0.748, 21.248], [0.829, 3.846, 17.224], [4.32, 4.815, 21.871], [7.648, 6.629, 16.915], [3.574, 1.924, 14.659], [9.28, 0.874, 17.058], [3.594, 9.947, 18.314], [3.476, 2.892, 22.04], [0.215, 8.124, 20.332], [3.719, 6.222, 18.429], [1.07, 2.379, 14.096], [5.549, 6.644, 22.153], [2.73, 1.023, 20.448], [1.684, 6.342, 20.608], [7.368, 1.764, 17.551], [9.381, 10.016, 14.184], [6.008, 4.171, 22.657], [5.926, 2.808, 18.545], [2.203, 0.908, 13.192], [2.551, 7.794, 13.605], [2.102, 5.889, 17.055], [6.838, 2.685, 21.738], [7.921, 9.423, 13.289], [1.437, 9.914, 14.598], [6.172, 5.325, 17.183], [0.225, 2.003, 17.814], [3.825, 9.671, 15.53], [4.91, 0.661, 11.654], [6.312, 6.291, 12.446], [9.304, 1.806, 14.748], [8.3, 8.408, 17.37], [9.94, 3.756, 12.524], [3.729, 7.077, 9.865], [5.26, 9.489, 8.915], [3.864, 10.113, 13.073], [7.276, 7.154, 14.874]]}, "structure_after_r2SCAN": {"cell_angstrom": [10.5, 10.5, 28.0], "elements": "Si Si O O Si O Si O Si Si O O O O O O Si O O Si O O Si O O O O O Si O O O O Si O O Si Si O O Si O Si Si O O Si Si O O O O O O Si O O O O O O O Si O O Si O Si Si O O Si O O O O O O Hf O Hf O O O Hf O O O O O O O Hf O O Hf O O O Hf O Hf Hf Hf Hf O Hf O Hf Hf O Hf O O O O O Hf O O Hf Hf O O Hf Hf O O O O O O O O O Hf Hf O O O Hf O Hf Hf Li O O Li O Li Pr Pr O Li Li Li O O", "tags": "01010000111000011101111001001111111001100001110001010110001110011110111022211112211121111122122211112122122121122121211221212111121112221121111211111111111111", "positions_angstrom": [[4.026, 0.804, 5.992], [7.181, 2.515, 12.31], [7.85, 9.579, 5.146], [7.93, 6.894, 9.6], [6.425, 9.243, 5.904], [7.815, 1.216, 8.36], [9.622, 6.257, 5.821], [5.628, 2.714, 8.639], [3.832, 8.637, 14.048], [2.728, 2.681, 10.53], [1.375, 5.959, 11.914], [0.784, 2.546, 5.301], [5.471, 4.987, 5.352], [0.204, 5.222, 5.121], [9.85, 6.064, 7.44], [5.354, 7.678, 9.154], [6.572, 1.64, 9.424], [1.745, 9.836, 9.245], [6.724, 6.075, 7.413], [6.465, 6.577, 8.921], [10.22, 4.827, 9.748], [3.77, 3.824, 10.087], [1.12, 5.073, 10.606], [9.876, 7.841, 5.474], [8.093, 5.905, 5.312], [2.383, 8.103, 10.947], [2.8, 4.302, 5.24], [1.184, 4.244, 7.314], [6.301, 7.988, 15.138], [5.679, 0.408, 9.873], [1.776, 5.819, 9.246], [2.246, 1.929, 9.183], [9.647, 5.46, 16.312], [4.86, 4.069, 8.92], [5.841, 5.196, 9.594], [3.598, 0.368, 7.525], [8.024, 10.09, 8.269], [2.67, 6.956, 12.089], [5.11, 7.574, 14.071], [4.524, 2.376, 5.836], [1.084, 0.961, 5.604], [5.212, 10.276, 5.52], [9.383, 9.387, 5.716], [8.624, 8.119, 10.486], [6.692, 3.99, 12.726], [3.25, 1.686, 11.66], [1.238, 4.073, 5.702], [2.177, 0.593, 8.314], [4.113, 4.438, 7.493], [10.503, 7.17, 14.357], [6.049, 7.687, 5.505], [4.081, 6.344, 11.682], [2.629, 0.649, 5.124], [8.178, 9.493, 9.738], [10.476, 5.567, 14.8], [6.734, 9.429, 7.506], [9.28, 9.691, 7.321], [1.032, 0.646, 7.192], [7.17, 2.436, 10.68], [1.458, 3.552, 11.091], [2.849, 7.506, 16.827], [10.432, 10.447, 5.023], [4.257, 4.004, 5.936], [9.806, 4.57, 13.8], [6.201, 1.358, 12.97], [1.174, 9.167, 10.633], [10.282, 8.281, 10.467], [0.467, 5.274, 8.334], [10.661, 8.737, 14.731], [7.953, 7.911, 11.921], [1.141, 10.266, 11.812], [6.55, 6.152, 5.819], [5.746, 9.247, 22.114], [8.212, 7.828, 20.771], [3.197, 9.37, 22.227], [5.544, 0.638, 16.893], [6.682, 9.488, 14.709], [0.496, 0.804, 20.226], [2.196, 9.531, 16.743], [10.72, 9.398, 22.27], [10.048, 0.824, 21.917], [7.31, 1.722, 15.511], [3.657, 4.059, 16.498], [1.532, 5.178, 15.184], [9.815, 4.161, 21.784], [1.146, 5.834, 18.553], [2.029, 1.027, 16.762], [5.914, 7.689, 16.701], [8.939, 2.814, 17.973], [0.431, 4.017, 20.107], [3.308, 6.028, 22.155], [8.236, 3.976, 20.6], [4.588, 0.949, 18.592], [0.812, 2.487, 22.064], [8.681, 5.853, 22.245], [6.968, 9.432, 20.544], [8.717, 2.175, 12.688], [1.167, 9.468, 18.58], [5.62, 4.602, 20.097], [5.586, 0.73, 14.838], [5.776, 0.772, 20.308], [4.489, 7.724, 18.083], [4.451, 7.71, 21.665], [2.141, 2.483, 20.538], [9.975, 4.454, 18.279], [2.964, 7.737, 20.251], [1.853, 9.434, 20.621], [0.297, 8.74, 16.375], [4.503, 0.524, 21.918], [9.63, 9.359, 17.995], [3.464, 2.504, 18.674], [9.873, 7.503, 21.822], [0.621, 5.913, 22.126], [8.394, 5.738, 18.772], [3.042, 4.275, 20.31], [7.73, -0.318, 18.733], [6.029, 1.214, 22.926], [4.987, 4.09, 18.142], [5.634, 7.841, 19.863], [8.899, 2.433, 22.626], [7.177, 5.802, 20.728], [2.318, 2.694, 15.742], [8.287, 0.343, 21.196], [0.998, 3.507, 17.171], [4.571, 4.411, 21.819], [7.828, 6.251, 16.827], [3.737, 1.622, 14.637], [9.457, 0.506, 16.944], [3.781, 9.586, 18.272], [3.727, 2.488, 21.988], [0.494, 7.695, 20.312], [3.915, 5.849, 18.409], [1.216, 2.086, 14.108], [5.8, 6.24, 22.102], [2.981, 0.619, 20.396], [1.935, 5.938, 20.557], [7.585, 1.408, 17.488], [9.518, 9.672, 14.136], [6.259, 3.766, 22.606], [6.144, 2.441, 18.515], [2.363, 0.672, 13.178], [2.672, 7.599, 13.568], [2.316, 5.565, 17.006], [7.088, 2.281, 21.686], [8.026, 9.111, 13.307], [1.561, 9.656, 14.554], [6.342, 4.953, 17.091], [0.343, 1.672, 17.743], [3.968, 9.411, 15.469], [5.012, 0.531, 11.622], [6.351, 6.12, 12.406], [9.481, 1.436, 14.637], [8.464, 8.02, 17.325], [10.069, 3.451, 12.432], [3.772, 7.04, 9.824], [5.231, 9.475, 8.875], [4.024, 9.868, 12.999], [7.402, 6.856, 14.803]]}, "notes_on_the_results": {"known_limit": "Where our DFT code holds a lanthanide's 4f shell in the core, it uses pslibrary's PAW files with an added f projector. That projector was set by agreement with VASP, so a repeat in VASP isn't wholly independent. "}, "run_times": ["melt and quench of 2 cells with the learned potential PET-MAD, 64 runs (158 atoms): 2,025 to 6,160 s each on 4 vCPUs (AMD EPYC, Intel Xeon).", "r²SCAN relaxation in our DFT code, 128 runs (158 atoms): 114 to 981 s each on 16 vCPUs (AMD EPYC, Intel Xeon).", "HSE06 single point in our DFT code, 4 runs (158 atoms): 711 to 928 s each on 16 vCPUs (Intel Xeon)."]}